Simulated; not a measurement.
{"material": "amorphous Ge₃₃As₁₇Te₅₀", "nominal_atomic_percent": {"As": 17.0, "Ge": 33.0, "Te": 50.0}, "how_its_cells_were_made": "A learned potential (a NEP) cooled 6 melts of about 100 atoms (starting temperature 1200 K) at 0.7 K/ps, under 0.3 GPa, and another, PET-MAD, annealed them. VASP, in r²SCAN+rVV10 without spin, then relaxed each glass's atoms and volume at 0 K. The melts were cooled under a load, which was chosen to bring six trial glasses near their measured densities. So fast a quench leaves more disorder than a real glass has, and the composition may really crystallise or unmix.", "cell": "Number 4 of 6. One cell's values scatter about the glass's.", "atoms_in_the_cell": {"As": 18, "Ge": 34, "Te": 52}, "structure": {"method": "A learned potential's quench, last relaxed in r²SCAN+rVV10 by our DFT code.", "cubic_cell_side_angstrom": 14.875, "positions_angstrom": {"As": [[7.25, 3.44, 4.96], [2.23, 4.94, 9.57], [12.43, 7.21, 0.62], [4.06, 10.91, 1.52], [9.48, 0.93, 9.66], [14.17, 6.83, 11.84], [11.02, 13.83, 9.28], [11.38, 2.53, 9.44], [9.71, 5.05, 5.94], [13.31, 8.94, 2.19], [0.05, 0.0, 0.62], [4.54, 12.75, 13.68], [8.81, 1.21, 7.32], [5.86, 10.91, 14.71], [5.39, 1.95, 4.4], [14.47, 7.69, 14.16], [12.94, 0.5, 9.4], [4.22, 3.69, 10.46]], "Ge": [[11.25, 8.76, 13.94], [4.29, 7.7, 13.72], [6.12, 1.26, 13.82], [6.8, 14.81, 4.52], [0.7, 14.83, 12.65], [13.76, 8.77, 8.34], [7.21, 3.12, 7.41], [5.64, 9.53, 9.47], [0.14, 1.93, 2.14], [13.68, 11.04, 11.23], [9.02, 11.27, 13.97], [12.81, 11.36, 7.29], [4.73, 4.41, 0.02], [7.47, 8.77, 6.64], [5.0, 11.39, 5.32], [8.32, 6.97, 5.11], [3.63, 1.43, 11.29], [11.82, 7.63, 11.84], [12.04, 2.61, 12.05], [0.9, 5.81, 0.21], [8.63, 1.7, 1.5], [5.89, 12.88, 11.65], [8.72, 12.07, 7.61], [11.21, 9.24, 3.48], [4.85, 3.14, 8.16], [11.42, 1.92, 14.45], [2.46, 14.26, 4.29], [14.52, 7.28, 3.6], [2.9, 11.18, 12.41], [8.78, 5.45, 14.32], [14.23, 4.0, 6.99], [1.71, 10.11, 4.01], [11.75, 6.34, 6.23], [1.81, 2.78, 5.69]], "Te": [[0.5, 8.86, 10.63], [10.94, 13.41, 6.67], [1.87, 6.47, 2.51], [14.08, 3.81, 0.46], [10.28, 3.76, 1.27], [9.13, 0.54, 14.07], [0.3, 0.48, 5.86], [3.57, 5.25, 7.31], [12.84, 14.7, 11.96], [0.92, 8.12, 5.69], [4.54, 9.31, 3.57], [6.03, 5.73, 4.57], [8.96, 8.03, 2.76], [5.19, 13.31, 3.17], [2.52, 2.32, 2.99], [11.43, 11.87, 3.45], [13.87, 11.76, 4.79], [3.79, 1.15, 6.79], [12.98, 5.27, 4.18], [11.93, 2.56, 6.78], [12.31, 14.66, 0.95], [2.71, 5.59, 13.16], [2.11, 14.45, 10.28], [5.73, 6.93, 0.82], [11.62, 11.33, 14.18], [8.65, 8.63, 13.96], [4.83, 8.8, 7.06], [3.35, 1.7, 13.87], [6.13, 0.57, 11.0], [6.14, 2.43, 1.73], [6.94, 14.19, 7.14], [13.03, 6.0, 8.49], [1.3, 13.13, 2.08], [8.39, 12.18, 11.55], [8.17, 9.04, 9.17], [11.25, 8.87, 6.09], [11.47, 9.23, 9.78], [6.75, 3.91, 13.1], [13.27, 1.24, 4.03], [8.06, 10.93, 5.29], [10.48, 5.36, 12.07], [4.68, 11.93, 9.5], [14.53, 12.47, 9.07], [0.5, 12.14, 13.22], [14.65, 3.29, 12.1], [4.64, 7.67, 11.06], [7.67, 12.3, 1.09], [9.24, 0.2, 3.58], [2.21, 11.89, 5.96], [8.67, 5.09, 8.32], [2.59, 9.52, 14.66], [0.51, 2.88, 9.29]]}}, "density": {"method": "The volume that VASP's r²SCAN+rVV10 gave after the learned potential's quench.", "known_error": "It was about 4% under the measured density in 32 chalcogenide glasses and films.", "g_per_cm3": 5.27}, "thermal_conductivity": {"method": "Calculated by the harmonic theory of Allen and Feldman, in r²SCAN+rVV10 without spin, by our plane-wave PAW DFT code. That relaxed the cell's atoms again at its volume, to 0.003 eV/Å, and found its force constants by perturbation theory, at 300 eV and Γ. They were interpolated to 4×4×4 wavevectors. The long-ranged forces of the Born charges are left out in this cell, where the filled and empty levels at that k-point, which may be a defect's, lie within 0.5 eV, and the levels there are smeared by 0.05 eV. A mode's diffusivity sums its couplings to the others by the heat flux, and we gave that sum's delta function a Gaussian's standard deviation of 0.31 meV, which is four spacings of the lower half of the modes. The modes have Bose–Einstein statistics, and the structure is frozen at every temperature. Anharmonicity, the long free paths of sound waves, any electrons' heat and a film's interfaces are left out.", "known_error": "It usually reads low, and it failed its check on changes. For about 35 chalcogenide glasses and films at room temperature, it gave a median of about 0.75 of the measured value, and 0.6 to 1.15 for eight in ten. Most bulk selenides read about 0.7, as did Ge₂Sb₂Te₅, the best-measured film, while one laboratory's films and two Te-rich glasses mostly read high. It followed the changes among bulk Ge–Ga–Se glasses, but among like tellurides it did worse than assuming none. Other temperatures are unchecked, and many such glasses soften or crystallise below 600 K.", "cautions": ["Some of these results are doubtful; see the notes after them."], "at_300_k_w_per_m_k": 0.157, "along_x_y_and_z_at_300_k_w_per_m_k": [0.163, 0.151, 0.158], "by_temperature_w_per_m_k": {"100 K": 0.147, "150 K": 0.153, "200 K": 0.156, "250 K": 0.157, "300 K": 0.157, "400 K": 0.158, "500 K": 0.158, "600 K": 0.158}, "notes_on_the_results": {"cautions": ["In this cell, some interpolated modes away from Γ are imaginary, and are left out.", "In this cell, halving or doubling the Gaussian changes the value at 300 K by 21%.", "In this cell, halving or doubling the Gaussian changes the value at 100 K by 23%."]}}, "run_times": ["r²SCAN+rVV10 relaxation, perturbation theory and Allen–Feldman sums in our DFT code (104 atoms): 2,822 s on 16 vCPUs (AMD EPYC)."]}